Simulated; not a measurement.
{"formula": "BaCaFe4O8", "space_group": "P-31m", "property": "magnetic ground state among collinear orders", "method": {"name": "r²SCAN+U (U = 2.5 eV on Fe)", "program": "dft", "known_error": "On oxides and halides with a U in our tests, it told rightly whether a magnet has a net moment or is an antiferromagnet in 158 of 184, missed measured ordered moments by 0.3 μB on average, and gave an order to 10 of 11 that really have none."}, "notes": ["The moments are spins alone, and a site's is that within a sphere whose radius is about 0.4 of its atom's shortest bond.", "In our tests on oxides, the gap in r²SCAN with a U missed measured ones by 0.5 eV on average, and was about as often too wide as too narrow."], "caution": "Some of these results are doubtful; see the notes after them.", "structure": {"cell": {"a": 5.421, "c": 7.695}, "sites": [["Ba", "1a", 0, 0, 0], ["Ca", "1b", 0, 0, 0.5], ["Fe", "4h", "1/3", "2/3", 0.2403], ["O", "2c", "1/3", "2/3", 0], ["O", "6k", 0.3319, 0, 0.3031]], "relaxed_in": "r²SCAN+U (U = 2.5 eV on Fe)", "starting_structure": "a measured one from the Crystallography Open Database"}, "values": {"magnetic_order": "antiferromagnetic", "kind_of_order_is_decided_in_this_method": true, "net_moment_μB_per_formula_unit": 0.0, "site_moments_μB": {"Fe": [3.66, -3.66]}, "list_of_orders": [{"order": "the ground state's order (spins opposed in all of the Fe–Fe pairs at 3.15 Å, all at 3.73 Å and all at 3.99 Å)", "energy_meV_per_magnetic_atom": -303}, {"order": "spins opposed in all of the Fe–Fe pairs at 3.15 Å, all at 3.73 Å and none at 3.99 Å", "energy_meV_per_magnetic_atom": -302}, {"order": "spins opposed in 2/3 of the Fe–Fe pairs at 3.15 Å, all at 3.73 Å and all at 3.99 Å", "energy_meV_per_magnetic_atom": -239}, {"order": "spins opposed in 2/3 of the Fe–Fe pairs at 3.15 Å, all at 3.73 Å and none at 3.99 Å", "energy_meV_per_magnetic_atom": -239}, {"order": "parallel spins", "energy_meV_per_magnetic_atom": 0}]}, "ground_state": {"method": "r²SCAN+U", "program": "dft", "energy_above_hull_meV_per_atom": 0}, "notes_on_the_results": {"notes": ["By their coarse meshes of k-points, the list's energies can be several meV off.", "Spins are opposed in all of the Fe–Fe pairs at 3.13 Å and in all at 3.70 Å. The pairs that O bridges at over 140° are Fe–O–Fe at 3.70 Å (180°), all opposed.", "This is the lowest state found from 18 collinear starts. The list's distances and energies, per Fe, are from rougher runs with fewer k-points, on the structure relaxed from parallel spins. With the two compared states relaxed and with the full k-points, this state lies 316 meV per Fe below parallel spins. The list leaves out further states, from −187 up."]}}